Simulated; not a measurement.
{"material": "amorphous P₁O₂.₁₄N₀.₂₄ on monolayer WS₂", "family": "amorphous insulators on monolayer channels", "design": {"channel": "WS2", "host": "P", "guest": null, "share": 0.1, "nitrogen": 0.1}, "what": "one periodic stack of amorphous P₁O₂.₁₄N₀.₂₄ and monolayer WS₂, with two interfaces", "formula": "W12H8N9O83P37S24", "method": "A stack is periodic, with one perfect trigonal prismatic sheet of 12 formula units between the two faces of a film of the insulator. The film was melted and quenched alone by the learned potential PET-MAD, with every mass set to 25 u, and four hydrogens on each face, which extra anions balance (two H₂O in an oxide). Restraints kept it within 21 Å, the anions apart, and each hydrogen on an anion near its face. That potential, with D3's dispersion, laid the sheet on the film and set the stack's height. Then r²SCAN+rVV10 relaxed its atoms for up to about eight steps at Γ, and r²SCAN at one other k-point lined up the sheet and the film's middle by the potentials at their atoms. The insulator's edges are medians over 4 cells of the glass alone, which PET-MAD quenched and r²SCAN relaxed. They are from PBE0 with 1/ε∞ of exact exchange, in one snapshot of PET-MAD's zero-point and 300 K vibrations. The sheet is cut from the 2H crystal, as r²SCAN+rVV10 relaxes that. Its edges are the free sheet's in HSE06, each moved as spin–orbit coupling moves r²SCAN's. The code is our DFT code, but for the crystal, the spin–orbit shifts and the glass's ε∞, which are VASP's.", "check_against_measurements": {"summary": "This method failed its check, against 20 barriers for holes by photoemission on MoS₂ and WS₂ of one or more layers. A change of insulator was 1.31 eV off (root mean square), where 0.5 was allowed and predicting no change gives 1.28. The values were 1.0 eV off, and the worst, one each of TiO₂ and ZnO, 2.5 eV. Three changes of channel on silica were 0.95 eV off, against 0.57. Six conduction edges by internal photoemission were from 0.4 eV too low to 1.4 eV too high. These figures are from before hydrogen was tethered to the anions in the melt. The channel's gap, which the barrier for electrons subtracts, is unchecked, as are the density, the permittivity and the bonds.", "properties": {}}, "caveats": ["The barriers rest on the dipoles of the film's faces, which the potential and the assumed amount of hydrogen set, and the standard errors leave that out. The potential feels no long-range field, and nothing keeps a film unpolarised. So a stack's barriers are for the film's middle, between faces whose own can differ by 2 eV. An insulator that is grown on a sheet may meet it quite differently, and its screening of the sheet's gap isn't included.", "A stack has a gap if r²SCAN gives it over 0.3 eV at its one k-point. The others are averaged in, and the mean is unsound if they are the majority.", "By our own rule, a cell is partly crystallised if its cations' strongest Bragg peak is over half a perfect crystal's. Glassy ones have 0.15 to 0.4 of it, and some lie between.", "The hybrid's gaps of these glasses can miss those of real films by about 2 eV either way. Silica's is 9.9 eV against a measured 8.9 (Afanas'ev and Stesmans, 2000).", "The quick quench leaves defects in some films, such as molecules of water, or silicon with under four anions."], "this_stack": {"electron_barrier_ev": null, "hole_barrier_ev": null, "r2scan_gap_at_one_k_point_ev": 0.06}, "mean_of_all_stacks": {"electron_barrier_ev": null, "hole_barrier_ev": null, "percent_with_a_gap": 43.75}, "partly_crystallised": false, "strongest_bragg_peak_of_the_cations": 0.255, "closest_pair_across_without_hydrogen": {"atoms": "S–O", "angstrom": 2.99}, "hydrogens_on_no_anion": 0, "oxygens_with_two_or_more_hydrogens": 0, "quench_ps": 15.3, "structure_from_learned_potential": {"lattice_angstrom": [[10.97, 0.0, 0.0], [-5.485, 9.5, 0.0], [0.0, 0.0, 29.261]], "sites_fractional": [["W", 0.1699, 0.6602, 0.0514], ["S", 0.8372, 0.3281, 0.9976], ["S", 0.8367, 0.3276, 0.1046], ["W", 0.337, 0.9939, 0.0511], ["S", 0.0038, 0.6614, 0.9979], ["S", 0.0041, 0.6614, 0.1051], ["W", 0.1697, 0.1597, 0.0517], ["S", 0.8372, 0.8263, 0.9989], ["S", 0.8376, 0.8289, 0.1051], ["W", 0.3359, 0.4939, 0.0522], ["S", 0.0042, 0.1602, 0.9976], ["S", 0.0029, 0.1605, 0.1046], ["W", 0.5032, 0.8272, 0.0516], ["S", 0.171, 0.4942, 0.9981], ["S", 0.1693, 0.494, 0.1052], ["W", 0.5038, 0.3274, 0.0517], ["S", 0.17, 0.9937, 0.998], ["S", 0.1718, 0.9941, 0.1045], ["W", 0.67, 0.6607, 0.052], ["S", 0.3362, 0.3274, 0.9989], ["S", 0.3362, 0.3262, 0.1051], ["W", 0.8374, 0.9944, 0.0512], ["S", 0.5026, 0.6595, 0.9988], ["S", 0.5034, 0.6617, 0.1054], ["W", 0.6707, 0.1617, 0.0511], ["S", 0.3373, 0.8273, 0.9978], ["S", 0.3367, 0.8276, 0.1043], ["W", 0.8376, 0.4945, 0.0514], ["S", 0.5033, 0.1615, 0.9979], ["S", 0.5034, 0.1599, 0.1045], ["W", 0.0045, 0.8276, 0.0518], ["S", 0.6703, 0.4948, 0.9985], ["S", 0.6707, 0.4946, 0.1048], ["W", 0.0035, 0.3279, 0.0513], ["S", 0.6694, 0.9934, 0.998], ["S", 0.6716, 0.9956, 0.1039], ["N", 0.1574, 0.5933, 0.383], ["O", 0.3278, 0.8377, 0.5287], ["O", 0.0726, 0.8739, 0.2923], ["O", 0.8242, 0.6798, 0.299], ["O", 0.3938, 0.655, 0.4175], ["O", 0.335, 0.5408, 0.3411], ["O", 0.8236, 0.1193, 0.5647], ["P", 0.4541, 0.0358, 0.6255], ["P", 0.0787, 0.5558, 0.6316], ["N", 0.2844, 0.4108, 0.6469], ["P", 0.542, 0.7886, 0.4046], ["P", 0.1491, 0.8377, 0.6577], ["O", 0.2011, 0.3905, 0.4098], ["O", 0.6176, 0.7767, 0.631], ["P", 0.4024, 0.8906, 0.219], ["O", 0.565, 0.9136, 0.6944], ["P", 0.6058, 0.0734, 0.3937], ["P", 0.4123, 0.9405, 0.7971], ["O", 0.6242, 0.3361, 0.2002], ["P", 0.5469, 0.1821, 0.4801], ["P", 0.1383, 0.7684, 0.8374], ["N", 0.2326, 0.6138, 0.6511], ["O", 0.1713, 0.1511, 0.2782], ["O", 0.0105, 0.6305, 0.2657], ["O", 0.4772, 0.8581, 0.7736], ["N", 0.6714, 0.5638, 0.8542], ["P", 0.6565, 0.6958, 0.8574], ["N", 0.5277, 0.0745, 0.3486], ["O", 0.9081, 0.137, 0.8065], ["O", 0.085, 0.9314, 0.6519], ["O", 0.392, 0.3203, 0.323], ["O", 0.9521, 0.9755, 0.8991], ["O", 0.2979, 0.8141, 0.828], ["P", 0.6203, 0.9142, 0.7437], ["O", 0.7524, 0.0304, 0.8916], ["N", 0.2118, 0.1683, 0.6104], ["O", 0.9734, 0.4344, 0.3192], ["O", 0.5317, 0.9064, 0.1917], ["O", 0.6913, 0.0752, 0.7567], ["N", 0.0142, 0.674, 0.3525], ["P", 0.2638, 0.5305, 0.3913], ["P", 0.5312, 0.4132, 0.2152], ["O", 0.0597, 0.6975, 0.6334], ["O", 0.1354, 0.257, 0.2069], ["O", 0.1571, 0.9042, 0.8658], ["P", 0.89, 0.1038, 0.6052], ["O", 0.5127, 0.9117, 0.413], ["O", 0.0187, 0.2321, 0.6282], ["O", 0.3313, 0.9643, 0.201], ["P", 0.6197, 0.2001, 0.8454], ["O", 0.6958, 0.8399, 0.7517], ["P", 0.288, 0.5274, 0.6801], ["O", 0.6205, 0.3293, 0.4914], ["N", 0.5446, 0.2839, 0.8331], ["O", 0.2828, 0.7989, 0.3258], ["O", 0.3523, 0.0844, 0.2913], ["P", 0.488, 0.0731, 0.3001], ["O", 0.5334, 0.9512, 0.6153], ["O", 0.0666, 0.5836, 0.7511], ["O", 0.314, 0.5011, 0.8921], ["O", 0.6522, 0.2058, 0.8972], ["O", 0.3787, 0.0878, 0.494], ["O", 0.0187, 0.4814, 0.5896], ["O", 0.9707, 0.4694, 0.6754], ["O", 0.5881, 0.596, 0.332], ["O", 0.4226, 0.0664, 0.5764], ["O", 0.8285, 0.3995, 0.2481], ["O", 0.1307, 0.0739, 0.8101], ["O", 0.0779, 0.4473, 0.2406], ["O", 0.0599, 0.641, 0.8635], ["O", 0.4104, 0.4165, 0.8285], ["O", 0.1484, 0.8102, 0.7106], ["P", 0.1993, 0.7662, 0.3683], ["O", 0.6633, 0.791, 0.4242], ["O", 0.7769, 0.8439, 0.8369], ["O", 0.8818, 0.4236, 0.4009], ["O", 0.9258, 0.0396, 0.2434], ["O", 0.7542, 0.1179, 0.3925], ["N", 0.8937, 0.3153, 0.7464], ["O", 0.1204, 0.9296, 0.5664], ["O", 0.1274, 0.0327, 0.2001], ["O", 0.6046, 0.2116, 0.2734], ["P", 0.0164, 0.4375, 0.7222], ["O", 0.3036, 0.9069, 0.6436], ["O", 0.7799, 0.0413, 0.6479], ["P", 0.025, 0.6999, 0.7436], ["P", 0.9845, 0.4763, 0.2679], ["P", 0.4072, 0.9891, 0.5274], ["O", 0.4854, 0.38, 0.9061], ["P", 0.6801, 0.5397, 0.3094], ["P", 0.6952, 0.2671, 0.2292], ["P", 0.6267, 0.9066, 0.645], ["O", 0.5161, 0.1506, 0.6577], ["O", 0.6221, 0.5021, 0.2586], ["P", 0.9872, 0.5145, 0.3686], ["O", 0.1498, 0.4283, 0.717], ["P", 0.8331, 0.1941, 0.7815], ["O", 0.5388, 0.7828, 0.3485], ["P", 0.3578, 0.5254, 0.8405], ["O", 0.4765, 0.9546, 0.268], ["O", 0.3594, 0.0155, 0.7706], ["O", 0.202, 0.3654, 0.5642], ["O", 0.307, 0.7313, 0.2258], ["O", 0.6978, 0.4366, 0.3347], ["P", 0.1883, 0.3003, 0.6094], ["P", 0.3309, 0.2175, 0.2868], ["O", 0.8835, 0.6616, 0.7307], ["P", 0.1739, 0.052, 0.8544], ["P", 0.4792, 0.6461, 0.319], ["P", 0.0953, 0.0115, 0.6004], ["P", 0.9869, 0.7266, 0.3034], ["O", 0.4697, 0.6618, 0.2697], ["P", 0.5362, 0.4089, 0.8545], ["O", 0.4101, 0.6058, 0.7098], ["O", 0.7564, 0.2492, 0.8187], ["P", 0.7962, 0.9271, 0.8846], ["O", 0.5695, 0.0691, 0.5097], ["O", 0.5524, 0.148, 0.4284], ["O", 0.2247, 0.8585, 0.4072], ["O", 0.721, 0.1696, 0.2027], ["O", 0.9407, 0.9901, 0.6005], ["P", 0.0744, 0.1106, 0.2319], ["O", 0.6887, 0.773, 0.9071], ["O", 0.2589, 0.5317, 0.8099], ["O", 0.0764, 0.7845, 0.7909], ["O", 0.3982, 0.2767, 0.2373], ["O", 0.2418, 0.1457, 0.8934], ["O", 0.511, 0.6748, 0.8416], ["O", 0.5227, 0.0352, 0.8358], ["H", 0.3561, 0.6888, 0.2428], ["H", 0.6153, 0.0022, 0.1947], ["H", 0.1954, 0.0031, 0.2091], ["H", 0.1042, 0.3198, 0.2202], ["H", 0.6964, 0.1491, 0.9046], ["H", 0.3634, 0.4668, 0.9111], ["H", 0.9857, 0.0473, 0.9232], ["H", 0.4021, 0.285, 0.9092]]}, "structure_after_r2scan": {"lattice_angstrom": [[10.97, 0.0, 0.0], [-5.485, 9.5, 0.0], [0.0, 0.0, 29.261]], "sites_fractional": [["W", 0.1665, 0.6062, 0.0519], ["S", 0.8336, 0.2732, 0.999], ["S", 0.8344, 0.2737, 0.1064], ["W", 0.3333, 0.9391, 0.0519], ["S", 0.9996, 0.6059, 0.9985], ["S", 0.0007, 0.6064, 0.106], ["W", 0.167, 0.1055, 0.0528], ["S", 0.8333, 0.7718, 0.9991], ["S", 0.8336, 0.7724, 0.1063], ["W", 0.3333, 0.4394, 0.0527], ["S", 0.0011, 0.107, 0.9997], ["S", 0.9997, 0.1065, 0.1058], ["W", 0.5001, 0.7731, 0.0525], ["S", 0.1673, 0.4397, 0.9987], ["S", 0.167, 0.4407, 0.1061], ["W", 0.5004, 0.2729, 0.0524], ["S", 0.1664, 0.9395, 0.9985], ["S", 0.1672, 0.9386, 0.1057], ["W", 0.6663, 0.6059, 0.0525], ["S", 0.3329, 0.2722, 0.9993], ["S", 0.3336, 0.2726, 0.1064], ["W", 0.8332, 0.9387, 0.0526], ["S", 0.4996, 0.6057, 0.9988], ["S", 0.5, 0.6067, 0.1062], ["W", 0.667, 0.1072, 0.0528], ["S", 0.3339, 0.7727, 0.9983], ["S", 0.3322, 0.7723, 0.1055], ["W", 0.8338, 0.4395, 0.0524], ["S", 0.5009, 0.1068, 0.9985], ["S", 0.4984, 0.1052, 0.1058], ["W", 0.0004, 0.7728, 0.0523], ["S", 0.6672, 0.4395, 0.9988], ["S", 0.667, 0.4395, 0.1059], ["W", 0.0007, 0.2745, 0.0526], ["S", 0.6667, 0.9411, 0.9997], ["S", 0.6672, 0.9397, 0.1062], ["N", 0.1161, 0.6012, 0.3944], ["O", 0.3979, 0.883, 0.5237], ["O", 0.0345, 0.8544, 0.2893], ["O", 0.7831, 0.6917, 0.3109], ["O", 0.3473, 0.6987, 0.434], ["O", 0.3058, 0.5398, 0.3679], ["O", 0.849, 0.1187, 0.5624], ["P", 0.4954, 0.058, 0.6218], ["P", 0.1246, 0.5799, 0.6217], ["N", 0.3228, 0.4253, 0.6309], ["P", 0.5062, 0.8094, 0.4205], ["P", 0.1932, 0.8583, 0.654], ["O", 0.1705, 0.4285, 0.4412], ["O", 0.6473, 0.7918, 0.623], ["P", 0.3645, 0.8805, 0.2222], ["O", 0.5821, 0.9119, 0.6876], ["P", 0.5816, 0.0911, 0.3911], ["P", 0.4267, 0.9909, 0.7992], ["O", 0.6375, 0.386, 0.2181], ["P", 0.5564, 0.2313, 0.4751], ["P", 0.1762, 0.7746, 0.8361], ["N", 0.2779, 0.6323, 0.6414], ["O", 0.1432, 0.1599, 0.2752], ["O", 0.9229, 0.5903, 0.2737], ["O", 0.4656, 0.9397, 0.755], ["N", 0.6824, 0.6009, 0.8625], ["P", 0.6601, 0.7289, 0.8647], ["N", 0.4697, 0.0605, 0.3525], ["O", 0.8864, 0.156, 0.8058], ["O", 0.1307, 0.9541, 0.6489], ["O", 0.3502, 0.3147, 0.3274], ["O", 0.9571, 0.9779, 0.9052], ["O", 0.3452, 0.8534, 0.8296], ["P", 0.613, 0.945, 0.7393], ["O", 0.7912, 0.0777, 0.8983], ["N", 0.2401, 0.1768, 0.5985], ["O", 0.9346, 0.429, 0.3328], ["O", 0.4946, 0.8949, 0.1956], ["O", 0.7148, 0.1078, 0.7394], ["N", 0.9789, 0.6762, 0.3573], ["P", 0.2275, 0.5533, 0.4135], ["P", 0.5155, 0.4346, 0.2232], ["O", 0.1012, 0.7166, 0.6308], ["O", 0.1207, 0.2814, 0.2059], ["O", 0.1563, 0.8942, 0.8594], ["P", 0.9194, 0.1079, 0.6025], ["O", 0.5058, 0.9517, 0.4237], ["O", 0.0517, 0.2404, 0.6228], ["O", 0.2917, 0.9493, 0.2018], ["P", 0.6681, 0.2537, 0.8352], ["O", 0.6469, 0.8561, 0.7663], ["P", 0.3292, 0.5366, 0.6674], ["O", 0.6073, 0.3759, 0.487], ["N", 0.5863, 0.333, 0.8343], ["O", 0.2444, 0.7853, 0.3305], ["O", 0.3107, 0.081, 0.2919], ["P", 0.4446, 0.0678, 0.3025], ["O", 0.5763, 0.9775, 0.6093], ["O", 0.1162, 0.5935, 0.7369], ["O", 0.2922, 0.4948, 0.8797], ["O", 0.7382, 0.2558, 0.8801], ["O", 0.3961, 0.1131, 0.4932], ["O", 0.0743, 0.5222, 0.5768], ["O", 0.0128, 0.4776, 0.6619], ["O", 0.5493, 0.5948, 0.3474], ["O", 0.4633, 0.0981, 0.5745], ["O", 0.8109, 0.3373, 0.2586], ["O", 0.0836, 0.035, 0.8073], ["O", 0.0694, 0.4663, 0.2585], ["O", 0.1175, 0.6454, 0.8616], ["O", 0.4418, 0.4537, 0.8226], ["O", 0.195, 0.833, 0.7071], ["P", 0.1604, 0.7667, 0.3724], ["O", 0.6128, 0.7951, 0.4445], ["O", 0.7804, 0.873, 0.8427], ["O", 0.8386, 0.438, 0.4118], ["O", 0.9101, 0.0446, 0.2323], ["O", 0.7256, 0.1315, 0.3795], ["N", 0.944, 0.325, 0.734], ["O", 0.1421, 0.9236, 0.5637], ["O", 0.1376, 0.0732, 0.1944], ["O", 0.5653, 0.2078, 0.2789], ["P", 0.0609, 0.448, 0.7089], ["O", 0.3452, 0.9237, 0.6383], ["O", 0.8127, 0.05, 0.6466], ["P", 0.0714, 0.7084, 0.7372], ["P", 0.9479, 0.461, 0.2805], ["P", 0.4562, 0.0335, 0.5231], ["O", 0.4774, 0.3939, 0.9028], ["P", 0.6383, 0.5485, 0.3176], ["P", 0.6627, 0.2659, 0.2364], ["P", 0.6572, 0.9197, 0.6395], ["O", 0.5524, 0.1635, 0.6573], ["O", 0.5738, 0.5314, 0.268], ["P", 0.9468, 0.5191, 0.3789], ["O", 0.1919, 0.4346, 0.7026], ["P", 0.8455, 0.2207, 0.77], ["O", 0.5034, 0.787, 0.3653], ["P", 0.3732, 0.5493, 0.8336], ["O", 0.4368, 0.9513, 0.2708], ["O", 0.34, 0.0592, 0.7927], ["O", 0.2101, 0.3626, 0.5523], ["O", 0.2703, 0.7232, 0.2321], ["O", 0.6601, 0.4365, 0.3344], ["P", 0.2137, 0.3064, 0.5978], ["P", 0.2997, 0.2207, 0.2885], ["O", 0.9298, 0.6714, 0.7252], ["P", 0.1865, 0.0438, 0.84], ["P", 0.4358, 0.6438, 0.3385], ["P", 0.1246, 0.0162, 0.5953], ["P", 0.9394, 0.7164, 0.3076], ["O", 0.4087, 0.6508, 0.2901], ["P", 0.5554, 0.4438, 0.8554], ["O", 0.4519, 0.6064, 0.6972], ["O", 0.7676, 0.3012, 0.793], ["P", 0.8133, 0.9588, 0.8904], ["O", 0.6114, 0.1388, 0.5038], ["O", 0.5627, 0.1987, 0.4236], ["O", 0.1952, 0.8748, 0.4072], ["O", 0.6484, 0.1675, 0.2004], ["O", 0.9698, 0.9933, 0.599], ["P", 0.0615, 0.1286, 0.2261], ["O", 0.6885, 0.8112, 0.9126], ["O", 0.2973, 0.5695, 0.7971], ["O", 0.1228, 0.7753, 0.7862], ["O", 0.385, 0.2883, 0.242], ["O", 0.27, 0.1504, 0.8742], ["O", 0.5132, 0.7002, 0.848], ["O", 0.5656, 0.0846, 0.8263], ["H", 0.3086, 0.6843, 0.2552], ["H", 0.5714, 0.9943, 0.1956], ["H", 0.1745, 0.0125, 0.2052], ["H", 0.0926, 0.3403, 0.2232], ["H", 0.7655, 0.1765, 0.8854], ["H", 0.335, 0.4612, 0.9018], ["H", 0.997, 0.0403, 0.9323], ["H", 0.401, 0.2945, 0.9007]]}, "definitions": "The barrier for holes is the channel's valence edge less the insulator's, and that for electrons is the insulator's conduction edge less the channel's. By our own rule, the glass's valence edge passes over one filled level for every 20 anions, which in oxides usually puts it 0.2 to 0.7 eV under the highest, and with nitrogen can put it further. Its conduction edge passes over up to as many empty levels that are spread over fewer than ten atoms.", "notes_on_the_results": {"why_null": "Most of this design's stacks have no gap, so charge can cross their interfaces and pin the line-up. The mean barriers are left null, as are those of each stack with no gap."}, "run_times": ["r²SCAN and HSE06 on the channel in our DFT code, 2 runs (3 to 12 atoms): 22 to 28 s each on 16 vCPUs (AMD EPYC, Intel Xeon).", "melt, quench and vibrations of the glass with PET-MAD, 6 runs (115 atoms): 1,892 to 2,780 s each on 4 vCPUs (AMD EPYC).", "r²SCAN relaxation of the glass in our DFT code, 4 runs (115 atoms): 360 to 850 s each on 16 vCPUs (AMD EPYC, Intel Xeon).", "levels of the glass in our DFT code, once with HSE06 and twice with dielectric-dependent PBE0, 4 runs (115 atoms): 270 to 405 s each on 16 vCPUs (AMD EPYC).", "r²SCAN relaxation of the glass in our DFT code, with no result, 2 runs: 661 to 1,967 s each on 16 vCPUs (AMD EPYC).", "melt and quench of the film with PET-MAD, 16 runs (137 atoms): 954 to 2,561 s each on 4 vCPUs (AMD EPYC, Intel Xeon).", "relaxation of the sheet on the film with PET-MAD and D3, 16 runs (173 atoms): 258 to 877 s each on 4 vCPUs (AMD EPYC, Intel Xeon).", "r²SCAN+rVV10 relaxation of the stack in our DFT code, 16 runs (173 atoms): 67 to 237 s each on 16 vCPUs (AMD EPYC, Intel Xeon)."]}